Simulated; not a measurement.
{"step": "Al(EtCp)I* → Al(EtCp)* + I*", "abbreviations": {"EtCp": "ethylcyclopentadienyl, C7H9"}, "face": "NiAl(110)", "about": "Part of a network of reactions for the thermal atomic layer deposition of NiAl on itself. The slab was cut from the crystal at rev-vdW-DF2's lattice (a = 2.881 Å), and is 6.2 Å thick, with its lowest 50% of atoms held and Al and Ni outermost. In rev-vdW-DF2 it had the lowest surface energy of 8 endings of 5 low-index faces that aren't polar, each in its smallest cell, at chemical potentials midway between those of the film's equilibria with its two neighbouring solids. In rev-vdW-DF2's tests of this slab with Cl, CO and an adatom, a finer k-mesh than the energies' moved an energy of adsorption by up to 0.02 eV (1.2%), a wider cell (where the site was the same) by 0.01 eV (1.1%), and more held layers by 0.04 eV (2.9%), where the percentages are of those energies' mean size.", "method": "Plane-wave PAW DFT in our DFT code. rev-vdW-DF2 made the structures and vibrations, from starts that learned potentials proposed, and r²SCAN+rVV10, optB88-vdW and RPBE are single points on those structures. optB88-vdW is close kin to rev-vdW-DF2, so their agreement shows little, and RPBE has no dispersion, so it binds large fragments too weakly. A star marks what is adsorbed. Each fragment is alone in its cell on a clean face, where a film that grows is crowded and rough. Energies are electronic, with no zero-point energy unless they say so. The slab is Al32Ni32, with its lowest 32 atoms held, in a cell of 0.94 nm² by 25 Å, with a dipole correction. Its k-mesh is 2×2 shifted for structures and 3×3 for energies, which are extrapolated from a Gaussian smearing of 0.2 eV. Each energy had a search for lower electronic states. rev-vdW-DF2's also tested for a magnet, and the other methods have spin only where it found one. Wavenumbers are with the slab held still, so by the reduced mass the stretch of a bond to one of its atoms is too low, by up to about half where that atom is much the lighter. Reactants and products are each at their lowest found, and apart, from runs that aren't among those timed here. Atoms count as bonded within 1.22 times the sum of their covalent radii plus 0.1 Å, and hollows of different stacking aren't told apart.", "search": "The learned potential PET-MAD began 18 scans and 40 guesses with the bonds half made, and refined the lowest, which it also tried at 24 other places. Another learned potential climbed from 32 copies of the lowest tops. DFT tried 3 of the lowest paths, and a lower one may exist. Moves between sites and conformers are taken to be faster than the step. One calculator jumped between all these structures, which is the likely cause of any warning on its trajectory's energy.", "known_errors": ["Against 15 barriers of small molecules on Ru, Rh, Ir and NiAl, derived from measurements (three are those of functionals that match molecular beams, one of them RPBE), the mean absolute error was 0.41 eV (46% of the mean size) in rev-vdW-DF2, 0.50 (55%) in r²SCAN+rVV10, 0.35 (39%) in optB88-vdW and 0.16 (18%) in RPBE. On average rev-vdW-DF2 put the 7 from the gas 0.56 eV (77%) too low, the 5 splittings on the surface 0.29 eV (31%) too low and the 3 recombinations 0.28 eV (22%) too high. In rev-vdW-DF2, 29 differences between them of over 0.2 eV (0.87 on average) were 58% off, and 86% had the right sign. So rev-vdW-DF2 missed our pass mark (0.2 eV and 25%, with differences under 50% off and 85% right in sign). RPBE met it. Trends between faces are barely tested. No measured case had a halogen, a precursor or a large ligand, or was on Mo or a silicide.", "In all 26 whole reactions that were checked against tabulated enthalpies (of metal halides, carbonyls and RuO₄), all four methods put the way from the gaseous precursor to the film too far uphill, by a mean 1.6 to 1.9 eV a molecule (47% to 57% of the mean size). Their spread doesn't show this error, and how it's shared among the steps is unknown.", "A random 162 steps were searched again on PET-MAD alone, about three times as hard and from another seed. In rev-vdW-DF2 its top was over 0.1 eV lower (about 14% of a typical barrier) in 24, and that much higher in 11. Only 10 of the lower ones were converged saddles that lead to the products, and those were at most 0.5 eV lower.", "As a test of the program alone, VASP made r²SCAN+rVV10 single points on the same structures for 1099 steps of smaller fragments without spin. Its barriers differed from our DFT code's by a mean 0.004 eV (0.6% of their mean size), and by at most 0.03."], "outcome": "In DFT a rough band between a minimum of the reactants and one of the products showed no saddle above both, so the top is the highest minimum on it.", "top_above_the_reactants_eV": {"rev-vdW-DF2": 0.0, "r²SCAN+rVV10": 0.0, "optB88-vdW": 0.0, "RPBE": 0.0, "range": "0.00 eV, of values near zero (0.00 eV without RPBE)"}, "reaction_energy_eV": {"rev-vdW-DF2": -0.53, "r²SCAN+rVV10": -0.77, "optB88-vdW": -0.42, "RPBE": -0.7, "range": "0.35 eV, 58% of their mean size (0.35 eV without RPBE)", "signs": "agree"}, "rates": {"about": "By transition-state theory, at kT/h over the highest in free energy of the top and the two sides, with no tunnelling, diffusion or count of equivalent paths. Where two fragments meet, a constant is per site, and is to be multiplied by both coverages. The adsorbate's atoms vibrate harmonically on a rigid slab, with imaginary modes and those under 50 cm⁻¹ raised to that, which understates the entropy of what is loosely bound.", "°C": [200, 300, 400], "forward": "In every method its free energy only falls, so it's at the theory's ceiling of kT/h, about 1e13 per s.", "backward": {"rev-vdW-DF2_zero_point_change_to_the_top_eV": -0.03, "rev-vdW-DF2_prefactor_over_the_top_at_300_°C_per_s": "1.5e+13", "log10_rate_constant_per_s": {"rev-vdW-DF2": [7.7, 8.7, 9.5], "r²SCAN+rVV10": [5.2, 6.7, 7.7], "optB88-vdW": [9.0, 9.8, 10.3], "RPBE": [5.9, 7.3, 8.2], "range": [3.8, 3.1, 2.6], "range_without_RPBE": [3.8, 3.1, 2.6]}}}, "in_rev-vdW-DF2": {"apart": {"Al(EtCp)I*": "Al to 2 Al and 2 Ni; I to 1 Al", "Al(EtCp)*": "Al to 2 Al and 2 Ni", "I*": "I to 2 Al and 2 Ni"}, "along_the_path": {"before": {"eV_against_the_top_on_the_structures_mesh": 0.0, "parting_Al1–I18_Å": 2.77, "bonded": "Al to 2 Al and 2 Ni; I to 1 Al"}, "top": {"eV_against_the_top_on_the_structures_mesh": 0.0, "parting_Al1–I18_Å": 2.77, "bonded": "Al to 2 Al and 2 Ni; I to 1 Al"}, "after": {"eV_against_the_top_on_the_structures_mesh": -0.46, "parting_Al1–I18_Å": 4.37, "bonded": "Al to 2 Al and 2 Ni; I to 2 Al and 2 Ni"}}, "at_the_top": {"bonds_to_the_slab_Å": {"Al1–Ni(s)": [2.38, 2.55], "Al1–Al(s)": [2.87, 2.89], "I18–Al(s)": [3.08]}, "own_bonds_Å": {"C2–C6": 1.53, "C6–C9": 1.5, "C9–C10": 1.42, "C10–C12": 1.41, "Al1–C14": 2.14, "C12–C14": 1.42, "Al1–C16": 2.19, "C9–C16": 1.42, "C14–C16": 1.46, "Al1–I18": 2.77}, "bader_charge_e": 0.28, "bader_charges_e": {"Al1": 1.62, "C2": 0.03, "C6": 0.05, "C9": -0.03, "C10": -0.09, "C12": -0.08, "C14": -0.4, "C16": -0.34, "I18": -0.63}, "work_function_eV": {"clean": 4.89, "with_it": 4.46}, "d_band_centre_of_the_bonded_atoms_when_clean_eV": -1.53, "largest_move_of_a_slab_atom_Å": 0.1, "wavenumbers_cm-1": "18 23 37 60 64 78 95 103 125 132 179 201 232 234 311 413 434 572 598 642 732 756 764 795 827 866 900 976 990 1033 1048 1055 1057 1180 1219 1243 1302 1337 1345 1361 1402 1417 1439 1446 1471 2768 2930 2945 2993 3009 3103 3108 3120 3127", "structure_Å": "Al1 0.00 0.00 1.91; C2 1.24 4.78 3.70; H3 2.18 5.35 3.69; H4 0.57 5.22 2.94; H5 0.76 4.93 4.68; C6 1.50 3.30 3.43; H7 2.24 2.91 4.14; H8 1.98 3.21 2.42; C9 0.28 2.44 3.45; C10 -1.04 2.79 3.08; H11 -1.37 3.78 2.75; C12 -1.88 1.67 3.20; H13 -2.94 1.63 2.98; C14 -1.10 0.57 3.66; H15 -1.48 -0.36 4.08; C16 0.27 1.07 3.81; H17 1.08 0.55 4.32; I18 1.27 -2.26 2.88; Al(s) -1.84 1.11 -0.02; Al(s) 1.64 -1.32 -0.03; Ni(s) 0.70 1.00 -0.12; Ni(s) -0.92 -1.20 -0.14"}}, "notes": ["Another path has a saddle in rev-vdW-DF2, at +0.14 eV from this top."], "run_times": ["a search for a fragment's poses with the learned potential PET-MAD (82 atoms): 733 s on 16 vCPUs (AMD EPYC).", "a search for a step's saddles with the learned potential PET-MAD (82 atoms): 842 s on 16 vCPUs (AMD EPYC).", "rev-vdW-DF2 search for a saddle and its ends in our DFT code, with the learned potential PET-MAD choosing the steps, 2 runs (82 atoms): 210 to 3,144 s each on 16 vCPUs (Intel Xeon).", "rev-vdW-DF2 relaxation of a slab in our DFT code (64 atoms): 23 s on 16 vCPUs (AMD EPYC).", "rev-vdW-DF2 single point on a slab in our DFT code, with a search for lower electronic states, 3 runs (64 to 82 atoms): 12 to 236 s each on 16 vCPUs (AMD EPYC, Intel Xeon).", "r²SCAN+rVV10 single point on a slab in our DFT code, with a search for lower electronic states, 2 runs (64 to 82 atoms): 68 to 97 s each on 16 vCPUs (AMD EPYC).", "optB88-vdW single point on a slab in our DFT code, with a search for lower electronic states, 2 runs (64 to 82 atoms): 25 to 40 s each on 16 vCPUs (AMD EPYC).", "RPBE single point on a slab in our DFT code, with a search for lower electronic states, 2 runs (64 to 82 atoms): 17 to 20 s each on 16 vCPUs (AMD EPYC).", "searches for saddles and their ends with a learned potential, and not DFT (82 atoms): 26 s on one shared H100.", "rev-vdW-DF2 force constants of an adsorbate by finite differences in our DFT code, 3 runs (82 atoms): 272 to 820 s each on 16 vCPUs (AMD EPYC, Intel Xeon)."]}